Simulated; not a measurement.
{"fragment": "CCOH", "formula": "C2HO", "face": "η₂-CuAl(001)", "about": "Part of a network of reactions for the thermal atomic layer deposition of CuAl on itself. The slab was cut from the crystal at rev-vdW-DF2's lattice (a = 12.064, b = 4.085, c = 6.914 Å), and is 11.3 Å thick, with its lowest 70% of atoms held and Al and Cu outermost. That cell is monoclinic, with β = 124.9°. In rev-vdW-DF2 it had the lowest surface energy of 43 endings of 6 low-index faces that aren't polar, each in its smallest cell, at chemical potentials midway between those of the film's equilibria with its two neighbouring solids. In rev-vdW-DF2's tests of this slab with Cl, CO and an adatom, a finer k-mesh than the energies' moved an energy of adsorption by up to 0.02 eV (1.6%), a wider cell (where the site was the same) by 0.01 eV (1.1%), and more held layers by 0.05 eV (3.6%), where the percentages are of those energies' mean size. The film is taken to be this form of the crystal, though it may grow in another, or be amorphous.", "method": "Plane-wave PAW DFT. rev-vdW-DF2 made the structures and vibrations, from starts that learned potentials proposed, and r²SCAN+rVV10, optB88-vdW and RPBE are single points on those structures. optB88-vdW is close kin to rev-vdW-DF2, so their agreement shows little, and RPBE has no dispersion, so it binds large fragments too weakly. A star marks what is adsorbed. Each fragment is alone in its cell on a clean face, where a film that grows is crowded and rough. Energies are electronic, with no zero-point energy unless they say so. The slab is Al60Cu55, with its lowest 80 atoms held, in a cell of 1.23 nm² by 27.5 Å, with a dipole correction. Its k-mesh is 2×2 shifted for structures and 3×3 shifted for energies, which are extrapolated from a Gaussian smearing of 0.2 eV. Each energy had a search for lower electronic states. rev-vdW-DF2's also tested for a magnet, and the other methods have spin only where it found one. Free molecules and solids were relaxed in rev-vdW-DF2 too, in cells and meshes of their own, and each method has one cutoff for them and the slab. Atoms count as bonded within 1.22 times the sum of their covalent radii plus 0.1 Å, and hollows of different stacking aren't told apart. Wavenumbers are with the slab held still, so by the reduced mass the stretch of a bond to one of its atoms is too low, by up to about half where that atom is much the lighter.", "search": "The learned potential PET-MAD relaxed 112 starts, which were made by docking it at random sites. It then tried 64 changes to the lowest. Another learned potential relaxed 144 more starts. DFT relaxed 5 of the proposed structures.", "known_errors": ["Against 9 binding energies of H, O and small molecules on Ru, Rh and Ir, derived from measurements, the mean absolute error was 0.33 eV (29% of the mean size) in rev-vdW-DF2, 0.49 (43%) in r²SCAN+rVV10, 0.33 (29%) in optB88-vdW and 0.29 (25%) in RPBE. In rev-vdW-DF2, all of them were too strong. RPBE's error is mostly that of NH₃ and two alkanes, which it binds too weakly or not at all. In rev-vdW-DF2, 7 differences between them of over 0.2 eV (0.61 on average) were 25% off, and 100% had the right sign. So rev-vdW-DF2 missed our pass mark (0.2 eV and 25%, with differences under 50% off and 85% right in sign). Trends between faces are barely tested. No measured case had a halogen, a precursor or a large ligand, or was on Mo or a compound.", "A random 75 early fragments were searched again, about three times as hard and from another seed. In rev-vdW-DF2 that found a state over 0.1 eV lower (3% of a mean formation energy) in 6 of them, by at most 0.8 eV. The larger ones among them had had about 50 to 65 starts on PET-MAD, where later ones have 112."], "first_starts_that_became_something_else_on_PET-MAD": {"C2* + OH*": 16}, "formation_energy_eV": {"reaction": "2 CH4(g) + H2O(g) → CCOH* + 4.5 H2(g)", "rev-vdW-DF2": 3.57, "r²SCAN+rVV10": 3.92, "optB88-vdW": 3.43, "RPBE": 4.56, "range": "1.13 eV, 29% of their mean size (0.49 eV without RPBE)", "signs": "agree"}, "in_rev-vdW-DF2": {"bonded": "C to 1 Al and 2 Cu; C to 1 Al; O to 1 Al", "bonds_to_the_slab_Å": {"C1–Al(s)": [1.94], "C1–Cu(s)": [1.99, 2.27], "C2–Al(s)": [2.03], "O3–Al(s)": [1.92]}, "own_bonds_Å": {"C1–C2": 1.36, "C2–O3": 1.53, "O3–H4": 0.99}, "bader_charge_e": -2.04, "bader_charges_e": {"C1": -1.02, "C2": -0.38, "O3": -1.18, "H4": 0.54}, "work_function_eV": {"clean": 4.09, "with_it": 4.25}, "d_band_centre_of_the_bonded_atoms_when_clean_eV": -3.59, "largest_move_of_a_slab_atom_Å": 0.39, "poses_and_their_eV_above_it_on_the_structures_mesh": [["C to 1 Al and 2 Cu; C to 1 Al; O to 1 Al", 0.0], ["C to 1 Al and 2 Cu; C to 1 Al; O to 1 Al", 0.03], ["C to 1 Al and 2 Cu; C to 1 Al; O to 1 Al", 0.11], ["C to 2 Al and 2 Cu; C to 1 Al", 0.19], ["C to 2 Al and 1 Cu; C to 1 Al and 1 Cu; O to 1 Al", 0.34]], "structure_Å": "C1 0.00 0.00 0.93; C2 0.00 1.33 1.22; O3 -1.39 1.79 1.65; H4 -1.40 2.78 1.61; Cu(s) -0.10 0.67 -1.24; Cu(s) -1.29 -1.25 0.08; Al(s) 1.40 -1.08 0.13; Al(s) 1.11 2.66 0.16; Al(s) -2.33 1.01 0.16"}, "run_times": ["a search for a fragment's poses with the learned potential PET-MAD (119 atoms): 538 s on 16 vCPUs (AMD EPYC).", "relaxations with a learned potential, and not DFT (119 atoms): 19 s on one shared H100.", "rev-vdW-DF2 relaxation of a slab, 6 runs (115 to 119 atoms): 93 to 436 s each on 16 vCPUs (AMD EPYC, Intel Xeon).", "rev-vdW-DF2 single point on a slab, with a search for lower electronic states, 3 runs (115 to 119 atoms): 61 to 696 s each on 16 vCPUs (AMD EPYC, Intel Xeon).", "r²SCAN+rVV10 single point on a slab, with a search for lower electronic states, 2 runs (115 to 119 atoms): 171 to 764 s each on 16 vCPUs (AMD EPYC, Intel Xeon).", "optB88-vdW single point on a slab, with a search for lower electronic states, 2 runs (115 to 119 atoms): 86 to 266 s each on 16 vCPUs (Intel Xeon).", "RPBE single point on a slab, with a search for lower electronic states, 2 runs (115 to 119 atoms): 43 to 53 s each on 16 vCPUs (AMD EPYC).", "rev-vdW-DF2 force constants of an adsorbate by finite differences in the DFT code (119 atoms): 538 s on 16 vCPUs (AMD EPYC)."]}